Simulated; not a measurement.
{"formula": "CuGaSe2", "space_group": "I-42d", "property": "the elastic constants, and the bulk, shear and Young's moduli", "method": {"name": "small strains, starting from the crystal as relaxed in r²SCAN", "program": "our DFT code", "run_in": "r²SCAN", "as_run": ["Our DFT code strained the relaxed crystal, in r²SCAN."], "in_general": "The cell is strained slightly along each independent direction, its atoms are relaxed, and the elastic constants are read from the stresses, in the ground state's own method and magnetic order. The moduli are Hill's means for a dense polycrystal at 0 K. They say how a perfect crystal gives at first, and nothing of when it yields or breaks. Our DFT code, VASP or ABINIT gives the forces and stresses, and our own scripts fit the constants to them. Outside our DFT code they also relax the atoms, and they correct VASP's stress for its cutoff."}, "notes": ["Our DFT code strained the relaxed crystal, in r²SCAN."], "values": {"bulk_modulus_in_GPa": 70, "shear_modulus_in_GPa": 32, "Young's_modulus_in_GPa": 84}, "structure": {"cell": {"a": 5.608, "c": 11.097}, "sites": [["Cu", "4a", 0, 0, 0], ["Ga", "4b", 0, 0, 0.5], ["Se", "8d", 0.2464, 0.25, 0.125]], "relaxed_in": "r²SCAN", "starting_structure": "a measured one from the Crystallography Open Database"}, "notes_on_the_results": {"notes": ["Elastic constants in GPa (atoms relaxed under strains of about 1%, x along a and y in the plane of a and b): C₁₁ = 96.5, C₁₂ = 55.8, C₁₃ = 56.6, C₃₃ = 96.8, C₄₄ = 44.1, C₆₆ = 44.5.", "A polycrystal, by Hill's mean: bulk modulus 69.8 GPa, shear modulus 32.3 GPa, Young's modulus 83.9 GPa, Poisson's ratio 0.30."]}, "run_times": {"this_calculation": ["Our DFT code, r²SCAN relaxation in a fixed cell for the elastic constants, 4 runs (8 atoms, 288 k-points): from 28 s (4 steps) to 54 s (5 steps) on 16 vCPUs, summing to 2.8 min."]}}